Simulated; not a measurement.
{"formula": "NaHgGaF6", "space_group": "P-31c", "property": "band gap", "method": {"name": "HSE06, without phonons or spin–orbit coupling, but for the values that name the coupling", "program": "dft"}, "notes": ["The change that spin–orbit coupling makes to the gap is from HSE06 made self-consistent with it."], "structure": {"cell": {"a": 5.617, "c": 9}, "sites": [["Na", "2b", 0, 0, 0], ["Hg", "2c", "1/3", "2/3", 0.25], ["Ga", "2d", "2/3", "1/3", 0.25], ["F", "12i", 0.0551, 0.383, 0.6326]], "relaxed_in": "r²SCAN", "starting_structure": "a calculated one from the Alexandria database"}, "values": {"band_gap_eV": 5.0, "gap_type": "direct", "valence_top_at": "Γ", "conduction_bottom_at": "Γ", "least_direct_gap_eV": 5.0, "band_gap_with_spin_orbit_eV": 4.83, "least_direct_gap_with_spin_orbit_eV": 4.83}, "ground_state": {"method": "r²SCAN", "program": "dft", "energy_above_hull_meV_per_atom": 25, "band_gap_eV": 3.58, "band_gap_with_spin_orbit_eV": 3.4, "magnetic_order": "none"}, "notes_on_the_results": {"on_the_method": {"known_error": "In our tests on ten ionic halides to which it gave 4 to 6 eV, HSE06 was 1.1 to 2.6 eV narrower than the measured band gap."}}, "run_times": {"this_property": ["HSE06 single point, 2 runs (18 atoms): 8 s (18 k-points) and 9 s (32 k-points) on 16 vCPUs (Intel Xeon).", "HSE06+SOC single point (18 atoms, 18 k-points): 85 s on 16 vCPUs (Intel Xeon).", "Together these used 27 vCPU-minutes."]}}